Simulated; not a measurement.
{"formula": "Hf6Rh7Al16", "space_group": "Fm-3m", "property": "surface energy and work function", "of": {"face": "(1 1 1)", "terminations": ["3 Al, with Rh4Al2 at 0.84 Å beneath it as cut", "3 Hf, with 3 Al at 0.16 Å beneath it as cut"]}, "method": {"name": "r²SCAN on a slab", "program": "dft", "known_error": "In our r²SCAN tests, work functions were 0.2 eV too low on average and up to 0.7 (37 faces of 16 crystals), and five elements' mean surface energies within 21% of measurement; compounds' are untested."}, "notes": ["The surface stress is rough: in our test on one face of a metal, it went from 0.8 to 1.9 N/m with the mesh and the thickness.", "The cut breaks 18.6 Al–Al (2.76 to 3.00 Å), 18.6 Hf–Al (2.83 to 3.14 Å), 10.8 Rh–Al (2.49 to 2.69 Å) and 9.3 Hf–Rh (3.15 Å) bonds per nm², for the two new faces together.", "The slab's two sides differ, so its energy and stress are their means, and any pair of numbers is in the order of the terminations.", "The slab is bare and stoichiometric. A learned potential (PET-OMat) chose its cut and starting positions, from which r²SCAN relaxed it, with its middle held. A reconstruction may have been missed, and no other thickness was tried.", "The values leave out spin–orbit coupling."], "structure": {"cell": {"a": 12.216}, "sites": [["Hf", "24e", 0.3137, 0, 0], ["Rh", "4a", 0, 0, 0], ["Rh", "24d", 0, 0.25, 0.25], ["Al", "32f", 0.1195, 0.1195, 0.1195], ["Al", "32f", 0.3369, 0.3369, 0.3369]], "relaxed_in": "r²SCAN", "starting_structure": "a calculated one from the Materials Project", "slab": {"atoms": 58, "thickness_A": 14.1, "surface_cell": {"a": 8.64, "b": 8.64, "gamma": 120.0}}}, "values": {"mean_surface_energy_J_per_m2": 1.92, "work_function_eV": [4.43, 3.96], "mean_tensile_surface_stress_averaged_over_directions_N_per_m": 1.2, "outer_atoms_move_out_from_slab_middle_A": [{"Al": -0.23}, {"Hf": -0.16}]}, "ground_state": {"method": "r²SCAN", "program": "dft", "energy_above_hull_meV_per_atom": 0, "magnetic_order": "none"}, "run_times": {"this_property": ["The learned potential PET-OMat, first guess at the structure, which DFT may not use (29 atoms): 10 s on 4 vCPUs (AMD EPYC).", "The learned potential PET-OMat, screening and relaxations of candidate slabs, 4 runs: from 67 s (at most 112 atoms, 1 face) to 2.1 min (at most 179 atoms, 3 faces) on 16 vCPUs, summing to 5.6 min.", "r²SCAN relaxation in a fixed cell, 4 runs (cell with vacuum): from 53 s (58 atoms, 25 k-points, 6 steps) to 4.0 min (87 atoms, 15 k-points, 7 steps) on 16 vCPUs (AMD EPYC), summing to 8.4 min.", "r²SCAN single point, 7 runs: from 59 s (58 atoms, 49 k-points, cell with vacuum) to 3.3 min (87 atoms, 35 k-points, cell with vacuum) on 16 vCPUs (AMD EPYC), summing to 12 min.", "Together these used 7.1 vCPU-hours.", "These runs were for 4 cuts of its faces together."]}}